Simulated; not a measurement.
{"material": "amorphous SiO₂/largely crystalline HfO₂ with an oxide layer of 50% Al and 50% Dy, at 3.6×10¹⁴ cations/cm²", "family": "thinner and thicker dipole layers between amorphous silica and largely crystalline hafnia", "design": {"dopant": "Al", "codopant": "Dy", "share": 50, "cations": 4}, "added_cations_1e14_per_cm2": {"Al": 1.81, "Dy": 1.81}, "method": "Learned potentials made this structure. NEP89 quenched the two films, and PET-MAD relaxed them, and then, with every mass set to 25 u, melted the middle of the stack at 5000 K, held it at 3200 K for 4.5 ps, cooled it to 1400 K in 9 ps and then to 100 K, and relaxed it. r²SCAN in our DFT code at 500 eV (PAW, Γ point, dipole correction) then relaxed it for up to 12 steps, towards 0.12 eV/Å. Atoms tagged 0 stayed where the potentials put them, and those tagged 2 moved as one body. The undoped stacks' and crystalline oxides' values were calculated beforehand in our DFT code, with the same PAW files. A threshold shift is the vacuum step of a blank, which is the same stack with a layer of HfO₂, less this stack's. The learned potential is poor for open 4f shells, so it melted Y in place of Dy, and only the DFT relaxation tells the two apart. There Dy is trivalent, with its 4f electrons held in the core, so their levels are left out of the gap. The blank's layer has as many cations as this one. What HSE06 adds to the blank is taken from a blank with eight. No cell was tested for whether bonds still join the silica to the hafnia.", "check_against_measurements": "At this dose the method failed its check. With La, Al and Y, mean shifts from the blank were 0.165 V off, where predicting no shift gives 0.166, though the three came out in the measured order. From the stack with no layer, which wasn't the check's zero, they were 0.05 V off. The measured values were interpolated or scaled from other doses, and the other elements and quantities are unchecked at this one. Measured with Al alone, in other stacks: +40 mV for each 10¹⁴/cm² (Suarez-Segovia et al., IEEE Electron Device Letters), and +0.12 V for 0.56 nm of its oxide (Zheng et al., IEEE Transactions on Electron Devices, 2022). Measured with Dy alone, in other stacks: about −0.25 V from a 1 nm cap, of which an unknown share reached the interface (Van Elshocht et al., Journal of Vacuum Science and Technology B 27, 209, 2009).", "limits": "There is no silicon channel, gate metal or fixed charge, and the layer was put at the interface by hand. The potentials have no explicit long-range electrostatics. PET-MAD's energies favour large dipoles more than r²SCAN's do, so it probably exaggerates differences between layers. The slab's free faces can set its gap. The melt's height is fixed by an assumed volume for each oxide, which the added thickness mostly repeats.", "note": "This is one small glass. Its step scatters from glass to glass by 0.6 to 1.2 V, depending on the layer, so only the mean of many is a prediction. A state's shares are as our DFT code divides it among the atoms, and another division would give other shares.", "caution": "Some of these results are doubtful; see the notes after them.", "zero_of_the_shifts": "The blank only adds HfO₂ to HfO₂, which should shift nothing, yet its vacuum step lies 0.21 ± 0.05 V from that of the stack with no layer, for an unknown cause. So the zero of these shifts is unsure by about that much, and those from the blank were mostly more negative than the measured ones. This layer's mean shift is negative from the blank and positive from the stack with no layer, so the calculation doesn't show which way it moves a threshold.", "threshold_shift_of_all_cells_V": {"mean": -0.112, "standard_error": 0.088, "cells": 124, "mean_from_the_stack_with_no_layer": 0.103}, "r2SCAN": {"vacuum_step_hafnia_less_silica_eV": -3.242, "slab_gap_eV": 3.018, "highest_filled_state_shares": {"Si": 0.02, "O": 0.95, "Hf": 0.01, "Al": 0.0, "Dy": 0.02}, "lowest_empty_state_shares": {"Si": 0.0, "O": 0.41, "Hf": 0.59, "Al": 0.0, "Dy": 0.0}, "threshold_shift_V": 1.026, "largest_force_left_eV_per_angstrom": 0.078, "dopants": {"Al": {"effective_coordination_number": 3.9, "oxygen_bond_angstrom": 1.771, "share_of_its_oxygens_on_Si": 0.62, "share_of_its_oxygens_on_Hf": 0.38}, "Dy": {"effective_coordination_number": 5.13, "oxygen_bond_angstrom": 2.263, "share_of_its_oxygens_on_Si": 0.58, "share_of_its_oxygens_on_Hf": 0.75}}, "Si_O_Si_bridges": 39, "oxygens_on_one_Si": 18, "O_O_bonds": 0}, "structure_from_the_learned_potentials": {"cell_angstrom": [10.5, 10.5, 28.0], "elements": "Si O Si Si Si O O Si O O Si O O O O O Si O Si O O O O Si O Si Si O O O O Si O O O Si Si Si O O O Si Si Si Si O Si O O O O O O Si O O Si O O O O O O O O O Si O O Si O O Hf Hf O O O O Hf O Hf O O O O O O O Hf O O O O Hf Hf O O O Hf Hf O O Hf Hf O O O Hf O O O O O O O Hf Hf O Hf O O O O O O O O Hf O Hf O Hf Hf O O Hf O Hf O Hf O Hf Hf O O O Al Dy Al O O Dy O O", "tags": "0001010000011000011101010110001101000011101101101010110000110100111010112122212111221112112122221221222122112211222122111122111212112112212211111111111111", "positions_angstrom": [[4.517, 4.554, 6.309], [3.075, 4.313, 7.002], [4.161, 9.939, 6.326], [4.473, 0.951, 14.354], [8.043, 7.101, 6.392], [4.322, 0.447, 10.302], [4.951, 3.144, 5.653], [3.866, 0.668, 8.807], [1.1, 3.578, 8.669], [8.564, 9.489, 8.758], [5.426, 1.963, 6.67], [5.73, 10.468, 14.406], [9.827, 10.384, 13.812], [9.339, 2.092, 8.397], [1.422, 2.11, 6.562], [8.844, 5.83, 5.795], [1.598, 0.598, 7.142], [3.22, 0.074, 13.814], [5.85, 2.448, 12.294], [7.511, 7.936, 14.77], [9.036, 8.365, 6.454], [4.705, 2.303, 13.456], [6.899, 2.22, 7.235], [7.636, 4.542, 13.2], [2.257, 0.732, 8.621], [5.45, 5.162, 11.223], [8.353, 9.492, 10.368], [7.51, 6.721, 7.889], [4.508, 1.939, 8.024], [8.569, 0.456, 6.5], [7.351, 4.858, 14.768], [8.784, 7.492, 15.612], [5.689, 4.797, 7.416], [2.222, 6.023, 14.19], [2.621, 10.382, 6.107], [6.006, 6.187, 8.188], [9.541, 4.578, 6.511], [8.461, 1.982, 7.016], [8.95, 0.297, 11.225], [5.718, 5.889, 9.776], [6.723, 9.477, 10.377], [9.264, 9.726, 7.29], [2.529, 2.117, 16.213], [1.199, 7.048, 14.962], [1.624, 3.633, 7.116], [8.995, 8.181, 11.019], [10.161, 0.607, 12.316], [5.227, 0.574, 5.855], [5.403, 3.51, 11.136], [0.638, 4.596, 6.252], [1.202, 4.561, 12.048], [5.017, 7.252, 7.467], [10.074, 6.915, 14.668], [5.51, 10.195, 11.125], [9.304, 4.631, 8.144], [4.519, 5.859, 5.318], [5.155, 7.275, 5.841], [0.322, 10.137, 7.335], [10.418, 2.194, 12.549], [0.885, 10.153, 11.87], [6.736, 7.377, 5.457], [1.778, 6.799, 16.446], [4.384, 8.617, 5.42], [4.37, 9.854, 7.966], [6.719, 5.481, 12.229], [9.7, 3.636, 10.563], [10.322, 3.747, 12.055], [8.979, 3.137, 5.994], [8.567, 6.393, 16.784], [10.008, 3.449, 9.029], [4.061, 5.605, 11.92], [9.236, 4.628, 12.911], [3.676, 2.924, 21.162], [1.74, 7.115, 18.415], [8.92, 1.513, 20.676], [3.678, 1.552, 22.636], [1.929, 4.042, 20.86], [3.309, 8.356, 19.038], [0.178, 2.928, 21.157], [4.383, 0.083, 18.529], [5.913, 1.414, 18.215], [0.571, 5.364, 18.583], [5.425, 1.514, 20.676], [3.674, 6.812, 22.607], [4.022, 1.59, 15.833], [0.154, 10.358, 19.26], [5.026, 6.892, 17.585], [1.932, 9.299, 20.848], [5.434, 8.677, 18.354], [1.584, 9.481, 17.175], [7.177, 4.372, 22.68], [2.207, 1.7, 17.783], [3.673, 4.37, 22.682], [0.18, 8.182, 21.128], [5.425, 5.52, 22.246], [8.925, 4.039, 20.865], [2.032, 7.482, 12.091], [3.683, 9.608, 22.666], [8.93, 0.258, 22.254], [0.321, 10.316, 15.599], [5.425, 4.04, 20.87], [0.179, 4.372, 22.675], [7.18, 8.179, 21.132], [5.111, 5.131, 18.806], [0.176, 6.812, 22.6], [5.422, 6.767, 20.654], [3.085, 5.568, 18.42], [8.98, 2.079, 18.402], [5.434, 9.297, 20.851], [1.929, 6.772, 20.65], [0.238, 2.808, 19.114], [2.432, 3.75, 16.422], [7.174, 1.554, 22.637], [0.181, 9.61, 22.666], [0.179, 1.553, 22.627], [9.073, 5.856, 18.647], [3.681, 8.18, 21.13], [7.174, 6.812, 22.608], [7.243, 4.221, 16.616], [7.097, 5.326, 18.649], [7.219, 3.001, 12.949], [9.44, 8.775, 16.412], [8.921, 6.768, 20.65], [7.184, 9.609, 22.671], [3.913, 3.288, 19.078], [5.247, 4.438, 16.91], [9.625, 0.714, 17.037], [1.928, 5.52, 22.238], [9.013, 3.941, 17.6], [7.174, 2.926, 21.163], [7.075, 2.803, 19.136], [3.325, 8.708, 13.228], [8.926, 5.52, 22.241], [1.416, 8.599, 14.509], [7.356, 8.252, 19.026], [5.432, 0.258, 22.255], [1.933, 1.516, 20.674], [9.106, 9.498, 18.365], [8.929, 9.297, 20.849], [1.932, 0.258, 22.252], [10.326, 7.765, 18.904], [1.966, 3.775, 18.44], [2.171, 10.417, 18.769], [4.517, 7.837, 14.669], [6.976, 2.257, 16.696], [6.2, 0.963, 11.836], [2.398, 5.762, 12.367], [3.886, 5.903, 15.903], [6.015, 8.869, 15.046], [4.765, 9.063, 11.991], [6.061, 9.364, 16.724], [0.008, 8.299, 12.429], [1.37, 1.461, 15.333], [7.545, 0.349, 18.614]]}, "structure_after_r2SCAN": {"cell_angstrom": [10.5, 10.5, 28.0], "elements": "Si O Si Si Si O O Si O O Si O O O O O Si O Si O O O O Si O Si Si O O O O Si O O O Si Si Si O O O Si Si Si Si O Si O O O O O O Si O O Si O O O O O O O O O Si O O Si O O Hf Hf O O O O Hf O Hf O O O O O O O Hf O O O O Hf Hf O O O Hf Hf O O Hf Hf O O O Hf O O O O O O O Hf Hf O Hf O O O O O O O O Hf O Hf O Hf Hf O O Hf O Hf O Hf O Hf Hf O O O Al Dy Al O O Dy O O", "tags": "0001010000011000011101010110001101000011101101101010110000110100111010112122212111221112112122221221222122112211222122111122111212112112212211111111111111", "positions_angstrom": [[4.517, 4.554, 6.309], [3.075, 4.313, 7.002], [4.161, 9.939, 6.326], [4.451, 1.08, 14.378], [8.043, 7.101, 6.392], [4.308, 0.47, 10.313], [4.951, 3.144, 5.653], [3.866, 0.668, 8.807], [1.1, 3.578, 8.669], [8.564, 9.489, 8.758], [5.426, 1.963, 6.67], [5.72, 10.619, 14.463], [9.844, 10.497, 13.787], [9.339, 2.092, 8.397], [1.422, 2.11, 6.562], [8.844, 5.83, 5.795], [1.598, 0.598, 7.142], [3.204, 0.189, 13.857], [5.855, 2.553, 12.326], [7.478, 8.094, 14.814], [9.036, 8.365, 6.454], [4.696, 2.419, 13.476], [6.899, 2.22, 7.235], [7.666, 4.641, 13.197], [2.257, 0.732, 8.621], [5.466, 5.25, 11.241], [8.35, 9.579, 10.362], [7.51, 6.721, 7.889], [4.508, 1.939, 8.024], [8.569, 0.456, 6.5], [7.407, 5.006, 14.761], [8.772, 7.65, 15.618], [5.689, 4.797, 7.416], [2.204, 6.167, 14.218], [2.621, 10.382, 6.107], [6.006, 6.187, 8.188], [9.541, 4.578, 6.511], [8.461, 1.982, 7.016], [8.953, 0.405, 11.2], [5.711, 5.938, 9.782], [6.724, 9.592, 10.382], [9.264, 9.726, 7.29], [2.508, 2.284, 16.221], [1.164, 7.189, 14.965], [1.624, 3.633, 7.116], [8.97, 8.288, 11.074], [10.163, 0.724, 12.285], [5.227, 0.574, 5.855], [5.417, 3.604, 11.167], [0.638, 4.596, 6.252], [1.224, 4.679, 12.053], [5.017, 7.252, 7.467], [10.04, 7.066, 14.662], [5.519, 10.29, 11.152], [9.304, 4.631, 8.144], [4.519, 5.859, 5.318], [5.155, 7.275, 5.841], [0.322, 10.137, 7.335], [10.455, 2.298, 12.557], [0.894, 10.283, 11.831], [6.736, 7.377, 5.457], [1.698, 6.956, 16.467], [4.384, 8.617, 5.42], [4.37, 9.854, 7.966], [6.751, 5.574, 12.226], [9.72, 3.688, 10.564], [10.353, 3.844, 12.044], [8.979, 3.137, 5.994], [8.552, 6.562, 16.801], [10.008, 3.449, 9.029], [4.095, 5.71, 11.973], [9.26, 4.712, 12.903], [3.641, 3.086, 21.177], [1.707, 7.283, 18.429], [8.884, 1.675, 20.692], [3.643, 1.714, 22.652], [1.894, 4.204, 20.875], [3.278, 8.515, 19.056], [0.142, 3.089, 21.173], [4.361, 0.263, 18.545], [5.919, 1.559, 18.171], [0.552, 5.535, 18.637], [5.389, 1.675, 20.691], [3.639, 6.974, 22.623], [4.001, 1.74, 15.858], [0.122, 10.531, 19.277], [5.03, 7.066, 17.623], [1.896, 9.46, 20.863], [5.408, 8.848, 18.383], [1.563, 9.663, 17.193], [7.141, 4.534, 22.696], [2.184, 1.88, 17.793], [3.638, 4.532, 22.698], [0.144, 8.344, 21.144], [5.389, 5.682, 22.261], [8.89, 4.201, 20.881], [2.082, 7.605, 12.12], [3.647, 9.77, 22.682], [8.894, 0.419, 22.269], [0.308, 10.468, 15.572], [5.389, 4.202, 20.886], [0.143, 4.534, 22.69], [7.144, 8.34, 21.148], [5.105, 5.3, 18.813], [0.14, 6.974, 22.615], [5.387, 6.929, 20.669], [3.066, 5.748, 18.339], [8.957, 2.242, 18.392], [5.398, 9.458, 20.866], [1.893, 6.934, 20.665], [0.21, 2.971, 19.129], [2.416, 3.916, 16.426], [7.138, 1.716, 22.653], [0.145, 9.771, 22.682], [0.143, 1.715, 22.643], [9.047, 6.026, 18.665], [3.645, 8.341, 21.145], [7.138, 6.974, 22.624], [7.245, 4.397, 16.611], [7.082, 5.484, 18.679], [7.218, 3.1, 13.001], [9.446, 8.928, 16.407], [8.885, 6.93, 20.666], [7.148, 9.771, 22.687], [3.853, 3.487, 19.112], [5.246, 4.607, 16.931], [9.618, 0.871, 17.038], [1.893, 5.682, 22.254], [8.992, 4.118, 17.627], [7.138, 3.088, 21.179], [7.024, 2.956, 19.145], [3.353, 8.816, 13.282], [8.891, 5.682, 22.256], [1.405, 8.741, 14.528], [7.327, 8.423, 19.051], [5.396, 0.42, 22.27], [1.897, 1.677, 20.69], [9.094, 9.667, 18.358], [8.894, 9.459, 20.864], [1.897, 0.42, 22.268], [10.289, 7.936, 18.922], [1.93, 3.952, 18.443], [2.145, 10.603, 18.774], [4.501, 7.986, 14.776], [7.02, 2.433, 16.703], [6.186, 1.07, 11.858], [2.423, 5.877, 12.385], [3.821, 6.054, 15.978], [5.997, 9.027, 15.106], [4.815, 9.176, 12.083], [6.068, 9.566, 16.781], [0.056, 8.436, 12.391], [1.35, 1.623, 15.345], [7.548, 0.522, 18.624]]}, "notes_on_the_results": {"known_limit": "Where our DFT code holds a lanthanide's 4f shell in the core, it uses pslibrary's PAW files with an added f projector. That projector was set by agreement with VASP, so a repeat in VASP isn't wholly independent. "}, "run_times": ["melt and quench of 2 cells with the learned potential PET-MAD, 64 runs (154 atoms): 1,965 to 4,939 s each on 4 vCPUs (AMD EPYC, Intel Xeon).", "r²SCAN relaxation in our DFT code, 126 runs (154 atoms): 100 to 594 s each on 16 vCPUs (AMD EPYC, Intel Xeon).", "HSE06 single point in our DFT code, 4 runs (154 atoms): 413 to 609 s each on 16 vCPUs (AMD EPYC)."]}